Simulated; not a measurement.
{"formula": "SrCoZn11", "space_group": "C2/m", "property": "magnetic ground state among collinear orders", "method": {"name": "r²SCAN", "program": "dft", "known_error": "On metals of V to Ni other than oxides and halides in our tests, it told rightly whether a magnet has a net moment or is an antiferromagnet in 82 of 96, made strong magnets' net moments 14% too large on average, and gave moments to 13 of 22 that have no magnetic order. Its competing phases and elements may have used any of our builds. Put on one zero, their energies agreed within 0.13 meV per atom in nine of ten, but about one magnetic run in fifty ended in another state."}, "notes": ["The moments are spins alone, and a site's is that within a sphere whose radius is about 0.4 of its atom's shortest bond.", "r²SCAN puts the magnetic metals Cr, Fe and Co too low in energy beside many of their compounds, so one that has been made can seem unstable, most of all where that element is among its competing phases.", "Plain r²SCAN's moments in the antiferromagnetic metals that we tested were about right where the measured ones are large, but 1 to 2 μB too high where those are about 2 μB or less. Plain r²SCAN also gives moments, small or large, to many metals that have no magnetic order."], "caution": "Some of these results are doubtful; see the notes after them.", "values": {"magnetic_order": "antiferromagnetic", "kind_of_order_is_decided_in_this_method": true, "net_moment_μB_per_formula_unit": 0.0, "site_moments_μB": {"Co": [1.51, -1.51]}, "list_of_orders": [{"order": "the ground state's order (spins opposed in none of the Co–Co pairs at 5.00 Å, all at 6.80 Å and 1/3 at 6.85 Å)", "energy_meV_per_magnetic_atom": -12.6}, {"order": "spins opposed in none of the Co–Co pairs at 5.00 Å, none at 6.80 Å and 2/3 at 6.85 Å", "energy_meV_per_magnetic_atom": -0.8}, {"order": "spins opposed in none of the Co–Co pairs at 5.00 Å, all at 6.80 Å and all at 6.85 Å", "energy_meV_per_magnetic_atom": -0.3}, {"order": "parallel spins", "energy_meV_per_magnetic_atom": 0}, {"order": "spins opposed in all of the Co–Co pairs at 5.00 Å, none at 6.80 Å and 2/3 at 6.85 Å", "energy_meV_per_magnetic_atom": 1.1}]}, "structure": {"cell": {"a": 4.986, "b": 12.76, "c": 6.794, "beta": 110.84}, "sites": [["Sr", "2a", 0, 0, 0], ["Co", "2d", 0, 0.5, 0.5], ["Zn", "2c", 0, 0, 0.5], ["Zn", "4e", 0.25, 0.25, 0], ["Zn", "8j", 0.1086, 0.3854, 0.2361], ["Zn", "8j", 0.1893, 0.1754, 0.36]], "relaxed_in": "r²SCAN", "starting_structure": "a calculated one from the Alexandria database"}, "ground_state": {"method": "r²SCAN", "program": "dft", "energy_above_hull_meV_per_atom": 88}, "notes_on_the_results": {"notes": ["By their coarse meshes of k-points, the list's energies can be several meV off.", "Spins are parallel out to 4.99 Å, and opposed in all of the Co–Co pairs at 6.79 Å and in 1/3 at 6.85 Å. The spins form alternating (001) layers, 6.3 Å apart.", "This is the lowest state found from seven collinear starts. The list's distances and energies, per Co, are from rougher runs with fewer k-points, on the structure relaxed from parallel spins. With the two compared states relaxed and with the full k-points, this state lies 17.5 meV per Co below parallel spins. The list leaves out further states, from +18.8 up."]}}